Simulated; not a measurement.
{"formula": "K2AgPbF6", "space_group": "P2_1/c", "property": "band gap", "method": {"name": "HSE06, without phonons or spin–orbit coupling, but for the values that name the coupling", "program": "dft", "known_error": "In our tests HSE06 closed several narrow gaps, of up to 0.3 eV, and an optical one of 0.75 eV. A zero can also be false where the real crystal has a lower symmetry."}, "notes": ["The calculation keeps the crystal's symmetry, so it could miss a gap that needs orbitals or charges to order, or atoms to pair."], "caution": "The crystal's structure or ground state is in some doubt; see the notes after the results.", "structure": {"cell": {"a": 6.2, "b": 6.414, "c": 10.718, "beta": 124.56}, "sites": [["K", "4e", 0.2323, 0.052, 0.7485], ["Ag", "2a", 0, 0, 0], ["Pb", "2d", 0.5, 0, 0.5], ["F", "4e", 0.1559, 0.2062, 0.4516], ["F", "4e", 0.2434, 0.7089, 0.448], ["F", "4e", 0.3435, 0.0371, 0.2483]], "relaxed_in": "r²SCAN", "starting_structure": "a calculated one from the Alexandria database"}, "values": {"band_gap_eV": 0.0, "band_gap_with_spin_orbit_eV": 0.0}, "ground_state": {"method": "r²SCAN", "program": "dft", "energy_above_hull_meV_per_atom": 48, "band_gap_eV": 0.0, "band_gap_with_spin_orbit_eV": 0.0, "magnetic_order": "none"}, "notes_on_the_results": {"notes": ["When HSE06 is made self-consistent with spin–orbit coupling, there is still no gap.", "The remaining notes are on the crystal's structure and ground state.", "In our runs, under 1% of the halogen-rich crystals that began from a measured structure were metals without moments. So the real crystal may distort, split its valences or take moments, and have a gap, though HSE06 seldom opened one in such a metal's own structure."]}, "run_times": {"this_property": ["HSE06 single point with band energies (20 atoms, 54 k-points, bands at 9 k-points): 45 s on 16 vCPUs (Intel Xeon).", "HSE06 single point (20 atoms, 54 k-points): 48 s on 16 vCPUs (Intel Xeon).", "r²SCAN+SOC single point with band energies (20 atoms, 90 k-points, with a search for the band edges over many further k-points): 46 s on 16 vCPUs (Intel Xeon).", "HSE06+SOC single point with band energies (20 atoms, 54 k-points, bands at 3 k-points): 8.8 min on 16 vCPUs (Intel Xeon).", "Together these used 3.0 vCPU-hours."]}}